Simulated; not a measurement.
{"formula": "HfP2O7", "space_group": "Pa-3", "property": "phonon spectrum", "method": {"name": "harmonic phonons by finite displacements in r²SCAN", "program": "Our DFT code for the forces and phonopy 4.13 for the interpolation, with our own scripts for the force constants and sums", "known_error": "In our tests of r²SCAN, 11 of 136 crystals with a measured structure had an imaginary mode, and in 7 crystals whose lowest mode was at 20i to 73i cm⁻¹, VASP's lay within 9 cm⁻¹ of it."}, "notes": ["The force constants are from frozen waves at 4 distinct wavevectors, on a superlattice that is at least 16 Å across.", "The LO–TO splitting is from Born charges and ε∞ found by perturbation theory in our DFT code with r²SCAN.", "The zone's boundary is listed only where a wave doubles the cell.", "The dispersion's lines are in the reciprocal axes of the conventional cell, and run from Γ up to the wave that doubles the primitive cell. A point with * is interpolated, which is least sure for the lowest branches, and can make a real mode imaginary. At ζ = 0 the longitudinal modes have their shift for that direction. Only the lowest and the highest modes are listed, and … stands for the rest.", "A negative frequency is an imaginary one.", "The values leave out spin–orbit coupling.", "The remaining notes are on the crystal's structure and ground state.", "The gap in r²SCAN is typically 20 to 30% too narrow, by our tests."], "caution": "Some of these results are doubtful; see the notes after them.", "values": {"has_imaginary_modes": true, "most_imaginary_frequency_cm-1": -84, "most_imaginary_at": "R", "highest_frequency_cm-1": 1297, "optical_frequencies_at_gamma_cm-1": [-43, -43, -32, -32, -32, 35, 35, 35, 62, 87, 87, 87, 98, 98, 98, 109, 109, 123, 137, 137, 137, 168, 168, 168, 197, 197, 197, 198, 198, 198, 212, 229, 239, 239, 239, 242, 242, 248, 248, 254, 254, 254, 258, 258, 258, 298, 298, 298, 304, 314, 314, 357, 357, 357, 364, 364, 364, 378, 378, 378, 387, 387, 387, 392, 392, 515, 523, 523, 523, 556, 556, 562, 562, 562, 565, 565, 565, 567, 567, 567, 575, 575, 588, 588, 588, 716, 726, 726, 726, 1001, 1001, 1001, 1005, 1108, 1108, 1108, 1109, 1109, 1110, 1110, 1112, 1112, 1112, 1116, 1116, 1116, 1155, 1155, 1155, 1175, 1180, 1180, 1180, 1184, 1294, 1294, 1294], "frequencies_at_zone_boundary_cm-1": {"R": [-84, -84, -84, -84, 69, 69, 69, 69, 76, 76, 76, 76, 86, 86, 86, 86, 102, 102, 102, 102, 152, 152, 152, 152, 193, 193, 193, 193, 209, 209, 209, 209, 225, 225, 225, 225, 228, 228, 228, 228, 229, 229, 229, 229, 284, 284, 284, 284, 320, 320, 320, 320, 333, 333, 333, 333, 351, 351, 351, 351, 380, 380, 380, 380, 398, 398, 398, 398, 515, 515, 515, 515, 562, 562, 562, 562, 563, 563, 563, 563, 563, 563, 563, 563, 586, 586, 586, 586, 725, 725, 725, 725, 1024, 1024, 1024, 1024, 1107, 1107, 1107, 1107, 1110, 1110, 1110, 1110, 1112, 1112, 1112, 1112, 1153, 1153, 1153, 1153, 1177, 1177, 1177, 1177, 1297, 1297, 1297, 1297], "M": [-61, -61, -61, -61, -45, -45, -45, -45, 69, 69, 69, 69, 105, 105, 105, 105, 119, 119, 119, 119, 158, 158, 158, 158, 166, 166, 166, 166, 200, 200, 200, 200, 221, 221, 221, 221, 230, 230, 230, 230, 251, 251, 251, 251, 273, 273, 273, 273, 324, 324, 324, 324, 337, 337, 337, 337, 340, 340, 340, 340, 384, 384, 384, 384, 396, 396, 396, 396, 520, 520, 520, 520, 559, 559, 559, 559, 563, 563, 563, 563, 573, 573, 573, 573, 582, 582, 582, 582, 724, 724, 724, 724, 1017, 1017, 1017, 1017, 1108, 1108, 1108, 1108, 1109, 1109, 1109, 1109, 1113, 1113, 1113, 1113, 1155, 1155, 1155, 1155, 1180, 1180, 1180, 1180, 1295, 1295, 1295, 1295], "X": [-54, -54, -51, -51, -25, -25, -18, -18, 62, 62, 68, 68, 77, 77, 108, 108, 110, 110, 132, 132, 138, 138, 144, 144, 157, 157, 173, 173, 192, 192, 195, 195, 223, 223, 232, 232, 242, 242, 245, 245, 249, 249, 252, 252, 254, 254, 275, 275, 302, 302, 329, 329, 331, 331, 332, 332, 341, 341, 359, 359, 383, 383, 388, 388, 391, 391, 393, 393, 516, 516, 537, 537, 557, 557, 558, 558, 561, 561, 564, 564, 573, 573, 574, 574, 583, 583, 584, 584, 722, 722, 726, 726, 1010, 1010, 1011, 1011, 1108, 1108, 1108, 1108, 1110, 1110, 1110, 1110, 1112, 1112, 1115, 1115, 1153, 1153, 1161, 1161, 1178, 1178, 1184, 1184, 1290, 1290, 1296, 1296]}, "dispersion_cm-1": {"(ζ, 0, 0)": {"ζ = 0": [-43, -43, -32, -32, -32, 0, 0, 0, 35, 35, 35, 62, 87, 87, 88, 98, 98, 98, 109, 109, 123, 137, 137, 139, 168, 168, "…", 1177, 1181, 1181, 1184, 1283, 1294, 1294, 1294], "ζ = 1/4*": [-51, -50, -41, -37, -34, -12, -12, 23, 37, 38, 59, 77, 79, 84, 95, "…", 1182, 1186, 1286, 1293, 1295, 1295], "ζ = 3/8*": [-56, -51, -49, -43, -30, -25, -22, 14, 53, 55, 61, 77, 78, 86, 103, "…", 1183, 1185, 1288, 1291, 1295, 1295], "ζ = 1/2": [-54, -54, -51, -51, -25, -25, -18, -18, 62, 62, 68, 68, 77, 77, 108, 108, 110, 110, 132, 132, 138, 138, 144, 144, 157, 157, 173, 173, 192, 192, "…", 1161, 1161, 1178, 1178, 1184, 1184, 1290, 1290, 1296, 1296]}, "(ζ, ζ, 0)": {"ζ = 0": [-43, -43, -32, -32, -32, 0, 0, 0, 35, 35, 35, 62, 87, 87, 88, 98, 98, 98, 109, 109, 123, 137, 137, 139, 168, 168, "…", 1177, 1181, 1181, 1184, 1283, 1294, 1294, 1294], "ζ = 1/4*": [-62, -62, -50, -39, -39, -27, -24, -12, 50, 60, 64, 87, 91, 93, 96, "…", 1185, 1287, 1294, 1294, 1296], "ζ = 1/3*": [-65, -63, -58, -50, -46, -35, -34, -25, 61, 66, 70, 86, 88, 99, 100, "…", 1184, 1290, 1294, 1294, 1296], "ζ = 1/2": [-61, -61, -61, -61, -45, -45, -45, -45, 69, 69, 69, 69, 105, 105, 105, 105, 119, 119, 119, 119, 158, 158, 158, 158, 166, 166, 166, 166, 200, 200, 200, 200, 221, 221, 221, 221, 230, 230, 230, 230, 251, 251, 251, 251, 273, 273, 273, 273, 324, 324, 324, 324, 337, 337, 337, 337, 340, 340, 340, 340, "…", 1109, 1109, 1109, 1109, 1113, 1113, 1113, 1113, 1155, 1155, 1155, 1155, 1180, 1180, 1180, 1180, 1295, 1295, 1295, 1295]}, "(ζ, ζ, ζ)": {"ζ = 0": [-43, -43, -32, -32, -32, 0, 0, 0, 35, 35, 35, 62, 87, 87, 88, 98, 98, 98, 109, 109, 123, 137, 137, 139, 168, 168, "…", 1177, 1181, 1181, 1184, 1283, 1294, 1294, 1294], "ζ = 1/4*": [-67, -66, -66, -50, -48, -48, 42, 42, 47, 65, 65, 77, 92, 92, 106, 112, 112, 116, 128, 132, 132, 152, 152, "…", 1180, 1180, 1184, 1289, 1295, 1295, 1296], "ζ = 1/2": [-84, -84, -84, -84, 69, 69, 69, 69, 76, 76, 76, 76, 86, 86, 86, 86, 102, 102, 102, 102, 152, 152, 152, 152, 193, 193, 193, 193, 209, 209, 209, 209, 225, 225, 225, 225, 228, 228, 228, 228, 229, 229, 229, 229, 284, 284, 284, 284, 320, 320, 320, 320, 333, 333, 333, 333, 351, 351, 351, 351, "…", 1110, 1110, 1110, 1110, 1112, 1112, 1112, 1112, 1153, 1153, 1153, 1153, 1177, 1177, 1177, 1177, 1297, 1297, 1297, 1297]}}, "density_of_states": {"bin_width_cm-1": 100, "percent_of_modes": [6, 13, 14, 17, 0, 17, 0, 3, 0, 0, 3, 17, 3], "percent_imaginary": 5.5}, "mean_frequency_cm-1": null, "zero_point_energy_meV_per_atom": null, "vibrational_entropy_J_per_K_mol_atoms": null, "isochoric_heat_capacity_J_per_K_mol_atoms": null}, "structure": {"cell": {"a": 8.427}, "sites": [["Hf", "4a", 0, 0, 0], ["P", "8c", 0.3922, 0.3922, 0.3922], ["O", "4b", 0.5, 0.5, 0.5], ["O", "24d", 0.0572, 0.7228, 0.4205]], "relaxed_in": "r²SCAN", "starting_structure": "a calculated one from the Materials Cloud three-dimensional crystals database, as copied in the data set Massive Atomic Diversity"}, "ground_state": {"method": "r²SCAN", "program": "our DFT code", "energy_above_hull_meV_per_atom": 18, "magnetic_order": "none"}, "notes_on_the_results": {"notes": ["There are imaginary modes at 4 of the 4 wavevectors that were calculated. The lowest calculated mode is 84i cm⁻¹ at R. It has 94% of its kinetic energy on O. O moves furthest. So the crystal would distort at 0 K, unless zero-point motion prevents it. Heat can make such a structure stable, which harmonic phonons can't show.", "The optical frequencies at Γ are without the shift of the longitudinal modes, which takes none above the highest.", "The sums over the modes don't count as values, since they need every mode to be real. With every imaginary mode, which is 5.5% of all, taken as a real one of the same size, the sums over the zone give a mean frequency of 505 cm⁻¹, a zero-point energy of 93.9 meV per atom, and at 298 K an entropy of 18.8 and a heat capacity of 16.1 J/(K·mol of atoms). The lowest gap in the spectrum runs from 364 to 378 cm⁻¹.", "The remaining notes are on the crystal's structure and ground state.", "The crystal lies 18 meV per atom above another structure of this formula, one from the Materials Project in space group P2_1/c."]}, "run_times": {"this_property": ["Our DFT code, r²SCAN single point (40 atoms, 16 k-points): 24 s on 4 vCPUs (AMD EPYC).", "Our DFT code, r²SCAN single point, 47 runs: from 14 s (40 atoms, 16 k-points) to 54 s (80 atoms, 8 k-points) on 16 vCPUs, summing to 21 min.", "Our DFT code, r²SCAN DFPT permittivity and Born charges with their ground state (40 atoms, 3×3×3 k-mesh, further k-points of its own for the field's response): 35 s on 16 vCPUs (AMD EPYC).", "phonopy, phonon spectrum and thermal properties from given force constants (40 atoms): 6 s on 4 vCPUs (AMD EPYC).", "phonopy, phonon density of states from given force constants (40 atoms): 3 s on 4 vCPUs (AMD EPYC).", "phonopy, phonon dispersion from given force constants (40 atoms): 3 s on 4 vCPUs (AMD EPYC).", "Together these used 5.8 vCPU-hours."]}}